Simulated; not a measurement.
{"formula": "Mg2Hf3Zr2", "space_group": "Cmmm", "property": "orbital make-up of the electronic states", "method": {"name": "r²SCAN, with Löwdin's projections of the states", "program": "our DFT code", "known_error": "In our tests on 61 crystals, our DFT code and VASP agreed within 0.05 eV on a centre and 1 point on a share nine times in ten, but another choice of orbitals often changes a share by 10 to 60% of itself, and typically moves a centre by 0.1 eV, or by 0.3 for an early metal's d and 0.7 for a metal's p."}, "notes": ["Our DFT code projects the states on free atoms' orbitals, made orthogonal by Löwdin's method, and our own script averages over energy, so counts and shares are approximate.", "A shell's centre is the mean energy of the middle 80% of its filled states, over all its element's atoms, and its marks are the means around their 10% and 90% points. Its count includes its share of the bonds, so a formally empty shell has one too.", "Energies are from the Fermi level, and states are counted down to −17 eV. A shell may have gaps between its marks, so its centre is a mean and needn't be a level. Weight in a distant band can pull a mark far out, and the centre too.", "Densities of states are of both spins, and are converged to about 5%, except beside narrow peaks and in dips. Those at the Fermi level are averaged over about 0.1 eV, so beside a steep edge they take in its tail.", "The rest of the states lies in shells that aren't named, such as most elements' outer s, or in no orbital, as between the atoms. Most metals' empty p shells aren't projected on, so their neighbours' counts and shares take in part of that weight.", "These states are calculated without spin–orbit coupling, which would split Hf 5d."], "structure": {"cell": {"a": 3.14, "b": 33.334, "c": 3.118}, "sites": [["Mg", "4i", 0, 0.2087, 0], ["Hf", "2c", 0.5, 0, 0.5], ["Hf", "4i", 0, 0.0679, 0], ["Zr", "4j", 0, 0.3654, 0.5]], "relaxed_in": "r²SCAN", "starting_structure": "a calculated one from the Alexandria database"}, "values": {"filled_shells": {"Hf 5d": {"electrons_per_atom": 3.0, "centre_eV": -1.58, "lower_mark_eV": -3.2, "upper_mark_eV": -0.3}, "Zr 4d": {"electrons_per_atom": 3.3, "centre_eV": -1.38, "lower_mark_eV": -2.9, "upper_mark_eV": -0.3}}, "states_at_the_fermi_level_per_eV_per_atom": 0.84, "mean_states_per_eV_per_atom_in_ranges_from_the_fermi_level": {"−1.5 to 0 eV": 0.97, "−0.3 to 0 eV": 0.92, "0 to 0.3 eV": 0.85, "0 to 1.5 eV": 0.97}, "shares_at_the_fermi_level_percent": {"Hf 5d": 44, "Zr 4d": 28, "the rest": 28}, "states_at_the_fermi_level_per_eV_per_atom_of_its_element": {"Hf 5d": 0.86, "Zr 4d": 0.82}}, "ground_state": {"method": "r²SCAN", "program": "our DFT code", "energy_above_hull_meV_per_atom": 75, "magnetic_order": "none"}, "notes_on_the_results": {"notes": ["Within 1.5 eV of the Fermi level the density of states, per eV and atom and averaged over about 0.1 eV, is highest (1.20) at −0.35 eV. Within 1.5 eV of the Fermi level it is lowest (0.80) at +0.25 eV."]}, "run_times": {"this_property": ["Our DFT code, r²SCAN single point with density of states (7 atoms, 11×11×11 k-mesh, 21×21×21 k-mesh for the density of states): 1.9 min on 16 vCPUs (Intel Xeon)."]}}